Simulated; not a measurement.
{"formula": "C30H34", "space_group": "P-1", "property": "band gap", "method": {"name": "HSE06, without phonons or spin–orbit coupling, but for the values that name the coupling", "program": "dft", "known_error": ""}, "notes": ["Coordinates of k are in the reciprocal axes of the conventional cell."], "values": {"band_gap_eV": 2.22, "gap_type": "indirect", "valence_top_at": "zone-boundary point k = (0, 0.5, −0.5)", "conduction_bottom_at": "Γ", "least_direct_gap_eV": 2.25, "least_direct_gap_at": "Γ", "band_gap_with_spin_orbit_eV": 2.22}, "structure": {"cell": {"a": 7.402, "b": 9.107, "c": 9.128, "alpha": 108.46, "beta": 107.4, "gamma": 94.6}, "sites": [["C", "2i", 0.0005, 0.471, 0.1439], ["C", "2i", -0.0017, 0.4376, 0.2849], ["C", "2i", 0.0649, 0.7121, 0.7263], ["C", "2i", 0.0642, 0.6563, 0.012], ["C", "2i", 0.0645, 0.6262, 0.155], ["C", "2i", 0.1275, 0.8378, 0.8796], ["C", "2i", 0.127, 0.8105, 0.0185], ["C", "2i", 0.129, 0.7519, 0.3084], ["C", "2i", 0.1857, 0.8625, 0.438], ["C", "2i", 0.2555, 0.0017, 0.5866], ["C", "2i", 0.3214, 0.149, 0.5547], ["C", "2i", 0.3941, 0.2945, 0.7109], ["C", "2i", 0.4309, 0.2612, 0.1993], ["C", "2i", 0.4534, 0.443, 0.6804], ["C", "2i", 0.4816, 0.4094, 0.1651], ["H", "2i", 0.0484, 0.5344, 0.4022], ["H", "2i", 0.0673, 0.7349, 0.6172], ["H", "2i", 0.1411, 0.023, 0.6402], ["H", "2i", 0.1751, 0.9564, 0.8871], ["H", "2i", 0.1748, 0.9067, 0.1364], ["H", "2i", 0.2007, 0.1679, 0.4629], ["H", "2i", 0.281, 0.3114, 0.7662], ["H", "2i", 0.3036, 0.2633, 0.2367], ["H", "2i", 0.3312, 0.4594, 0.5872], ["H", "2i", 0.3751, 0.9819, 0.6794], ["H", "2i", 0.3574, 0.4235, 0.0722], ["H", "2i", 0.4027, 0.1545, 0.0916], ["H", "2i", 0.4349, 0.1284, 0.5009], ["H", "2i", 0.4032, 0.6028, 0.8879], ["H", "2i", 0.4313, 0.5722, 0.3725], ["H", "2i", 0.4498, 0.7477, 0.7006], ["H", "2i", 0.5168, 0.2752, 0.8011]], "relaxed_in": "r²SCAN+rVV10", "starting_structure": "a measured one from the Crystallography Open Database"}, "ground_state": {"method": "r²SCAN+rVV10", "program": "dft", "energy_above_hull_meV_per_atom": 145, "band_gap_eV": 1.7, "magnetic_order": "none"}, "notes_on_the_results": {"notes": ["Spin–orbit coupling doesn't change the gap in r²SCAN on this structure, and so is taken not to change HSE06's.", "The remaining notes are on the crystal's structure and ground state.", "Its volume ends 8% smaller than in the measured structure from which it began. The calculation leaves out thermal and zero-point expansion."]}, "run_times": {"this_property": ["HSE06 single point with band energies (64 atoms, 3×3×3 k-mesh, bands at 10 k-points): 46 s on 32 vCPUs (Intel Xeon).", "r²SCAN single point, 2 runs (64 atoms): 8 s (3×3×3 k-mesh) and 18 s (80 k-points) on 16 vCPUs (Intel Xeon).", "r²SCAN single point with band energies, 2 runs (64 atoms, 3×3×3 k-mesh): 16 s (bands at 59 k-points) and 41 s (bands at 106 k-points) on 16 vCPUs (Intel Xeon).", "r²SCAN+SOC single point with band energies (64 atoms, 3×3×3 k-mesh, with a search for the band edges over many further k-points): 35 s on 16 vCPUs (Intel Xeon).", "Together these used 56 vCPU-minutes.", "Of these, the runs added for a study of the band edges with spin–orbit coupling (methods run: r²SCAN, r²SCAN+SOC) used 31 vCPU-minutes.", "A calculation may also rest on runs that weren't added for it."]}}